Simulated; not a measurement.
{"series": "Films of TiCr2 (space group Fd-3m) with diffuse faces", "what_changes": "the face and the current's direction", "about": "These values are gathered from the members' own records, and the series may have further members that aren't given here. A pair of members is compared in the methods that have both. The methods disagree on it if two put it in opposite orders, each by more than any stated margin, and it's otherwise too close to tell if one is within that margin. Signs are counted likewise. A percentage is null where the mean size is within the margin. Agreement between methods doesn't show that they're right.", "quantities": [{"quantity": "the resistivity at 10 nm and 295 K, in µΩ cm", "methods_and_checks": ["Plane-wave PAW DFT, on perfect crystals, each at its functional's own 0 K lattice. Each film or square line is a flawless single crystal at 295 K, with the bulk's bands, and with walls that are assumed to scatter every electron diffusely. Grain boundaries, liners, surface states and confinement are left out, so the narrowest widths only show that model's limit. It's solved in the relaxation-time approximation, in which each state takes the transport time of the nearest patch of the Fermi surface in the bulk's full Boltzmann solution for scattering by phonons. A mean is over 192 evenly spread orientations, as for long grains in series. This model passed its lab check on elemental metals' films. With diffuse faces the main method differed from 16 measured rises in resistivity of thin single-crystal films, of 6 elemental metals and nearly all from one laboratory, by 39% on average (12 too low), where our limit for passing is 50%, and gave about half of the one magnet's. It differed from 12 less certain values by a factor of 1.5 on average. An earlier study of this model missed a stricter limit on more films. Lines are unchecked. No compound has a firm check. The indices count a conventional cell whose a, b and c are 6.82, 6.82 and 6.82 Å."], "members": [{"member": "(001), with the current along [110]", "r²SCAN": 20.7, "PBEsol": 20.9, "RPBE": 23.0}, {"member": "(001), with the current at right angles to [110]", "r²SCAN": 20.7, "PBEsol": 20.9, "RPBE": 23.0}, {"member": "(110), with the current along [1-10]", "r²SCAN": 20.2, "PBEsol": 20.1, "RPBE": 22.2}, {"member": "(110), with the current at right angles to [1-10]", "r²SCAN": 21.1, "PBEsol": 21.3, "RPBE": 23.4}, {"member": "(111), with the current along [10-1]", "r²SCAN": 20.2, "PBEsol": 20.1, "RPBE": 22.3}, {"member": "(111), with the current at right angles to [10-1]", "r²SCAN": 20.2, "PBEsol": 20.1, "RPBE": 22.3}], "agreement": {"margin": 0.2, "all methods": {"on_each_member's_sign": {"agree": 6, "disagree": 0}, "on_each_pair's_order": {"agree": 11, "disagree": 0, "too_close_to_tell": 4}}, "PBEsol against r²SCAN": {"on_each_member's_sign": {"agree": 6, "disagree": 0}, "on_each_pair's_order": {"agree": 11, "disagree": 0, "too_close_to_tell": 4}, "mean_difference": 0.05, "mean_absolute_difference_as_percent_of_the_mean_size": 0.7, "mean_absolute_difference_in_changes_between_members_as_percent_of_their_mean_size": 41.5}, "RPBE against r²SCAN": {"on_each_member's_sign": {"agree": 6, "disagree": 0}, "on_each_pair's_order": {"agree": 11, "disagree": 0, "too_close_to_tell": 4}, "mean_difference": 2.18, "mean_absolute_difference_as_percent_of_the_mean_size": 10.6, "mean_absolute_difference_in_changes_between_members_as_percent_of_their_mean_size": 35.4}}}]}